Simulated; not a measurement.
{"formula": "CdSnSbP", "space_group": "Cc", "property": "point defect", "of": {"defect": "Li on Cd's site"}, "method": {"name": "HSE06 supercell at one k-point, with the atoms held where r²SCAN+rVV10 left them after a search in PBEsol, and corrected for its size", "program": "VASP 6.6.1, with our DFT code for the band gap and the permittivities, and pydefect 0.10.1 for the correction", "known_error": "Only two deep acceptors' levels were checked, which were 0.06 and 0.13 eV deeper than measured."}, "notes": ["Charges from +1 to −1 were calculated, in a supercell of 48 atoms whose images lie 11.5 Å apart. There, at one mean-value k-point, away from Γ, VASP relaxed eleven defect structures with PBEsol, and then, with r²SCAN+rVV10, the best at each charge that the defect held. A relaxation stops, often at its first step in the second functional, once it is predicted to gain under 4 meV more in the first or 8 meV in the second, and that gain is counted. One that runs out of steps may have up to 50 meV left. The size correction (after Kumagai and Oba) uses a static permittivity of 13.7 to 14.7 by axis, from our DFT code's perturbation theory with r²SCAN. That functional gives this crystal a direct gap of only 0.31 eV, so the permittivity is a rough one, from a coarse k-mesh that avoids the points of high symmetry.", "Only the nearest neighbours are listed, so longer bonds may be left out.", "A shallow level's depth isn't the hybrid's own, since the model takes its mass and permittivity from the study in r²SCAN."], "caution": "Some of these results are doubtful; see the notes after them.", "values": {"host_band_gap_eV": 0.59, "stable_charges": [0, -1], "transition_levels": [{"charges": "0/-1", "above_valence_band_eV": 0.02, "below_conduction_band_eV": 0.57, "kind": "shallow acceptor"}]}, "structure": {"cell": {"a": 8.801, "b": 8.81, "c": 7.432, "beta": 125.24}, "sites": [["Cd", "4a", 0, 0.1485, 0], ["Sn", "4a", 0.0355, 0.3877, 0.5012], ["Sb", "4a", 0.1457, 0.121, 0.7504], ["P", "4a", 0.1446, 0.3806, 0.251]], "relaxed_in": "r²SCAN+rVV10", "starting_structure": "a calculated one from the Open Quantum Materials Database"}, "ground_state": {"method": "r²SCAN+rVV10", "program": "our DFT code", "energy_above_hull_meV_per_atom": 20, "magnetic_order": "none"}, "notes_on_the_results": {"notes": ["VASP then ran HSE06 on two of the defect's structures and on the perfect cell, with the atoms held. Those are the states that were stable in r²SCAN or might become so, and the hybrid hasn't tested any other charge. The valence-band top is the perfect cell's highest level, moved by r²SCAN's step from its k-point to the true top, and the gap of 0.6 eV is HSE06's by our DFT code. These values leave out spin–orbit coupling, which narrows the ground state's gap by 0.07 eV.", "As the Fermi level rises through the gap, the defect's charge goes from 0 to −1. (0/−1) is shallow: no deeper state of its hole was found, and a hydrogen-like model with a calculated band mass of 0.26 free-electron masses binds it by roughly 0.018 eV. No positive state was found to be stable in the gap.", "Counting from the valence-band top, the study from r²SCAN+rVV10's energies, in the same gap, has (0/−1) shallow, about 0.018 eV from the valence-band top by a hydrogen-like model.", "At a charge of −1, it has 2 P at 2.45 Å and 2 Sb at 2.72 Å, where Cd had 2 P at 2.56 Å and 2 Sb at 2.82 Å.", "In HSE06 some of the charge is in a band at a charge of 0, so that state is left out.", "These further numbers aren't settled. A state at a charge of 0 isn't counted, since some of the charge is in a band. If it is counted, then by HSE06's own states, at 0 and −1, (0/−1) lies 0.08 eV inside the valence band. The energy of so spread a hole depends on the cell. At its one k-point, the perfect crystal's highest filled level lies 0.33 eV below the valence-band top, and the hole gains up to 0.09 eV by exchange with itself.", "The remaining notes are on the crystal's structure and ground state.", "In r²SCAN+rVV10, a gap as narrow as this crystal's is often half the real one, or less."]}, "run_times": {"this_property": ["Our DFT code, r²SCAN single point, 2 runs (8 atoms): 9 s (36 k-points) and 16 s (180 k-points) on 4 vCPUs (Intel Xeon 6975P-C).", "Our DFT code, r²SCAN single point with band energies, 5 runs (8 atoms): from 8 s (100 k-points, bands at 1 k-point) to 52 s (100 k-points, bands at 177 k-points) on 4 vCPUs, summing to 1.8 min.", "Our DFT code, HSE06 single point with band energies (8 atoms, 75 k-points, bands at 4 k-points): 2.3 min on 16 vCPUs (AMD EPYC).", "Our DFT code, r²SCAN DFPT permittivity and Born charges with their ground state (8 atoms, 32 k-points): 2.9 min on 4 vCPUs (AMD EPYC 9R45).", "Our DFT code, r²SCAN DFPT Γ-point phonons with their ground state (8 atoms, 32 k-points): 21 min on 4 vCPUs (AMD EPYC 9R45).", "pydefect, finite-size charge corrections, 11 runs: 2 to 3 s each on 4 vCPUs, summing to 32 s.", "Its runs, timed or not, include those on the perfect crystal, and the semilocal search for the defect's structures."]}}